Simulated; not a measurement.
{"formula": "La2Cu4Zn3Al", "space_group": "P-4m2", "property": "orbital make-up of the electronic states", "method": {"name": "r²SCAN, with Löwdin's projections of the states", "program": "our DFT code", "known_error": "In our tests on 61 crystals, our DFT code and VASP agreed within 0.05 eV on a centre and 1 point on a share nine times in ten, but another choice of orbitals often changes a share by 10 to 60% of itself, and typically moves a centre by 0.1 eV, or by 0.3 for an early metal's d and 0.7 for a metal's p."}, "notes": ["Our DFT code projects the states on free atoms' orbitals, made orthogonal by Löwdin's method, and our own script averages over energy, so counts and shares are approximate.", "A shell's centre is the mean energy of the middle 80% of its filled states, over all its element's atoms, and its marks are the means around their 10% and 90% points. Its count includes its share of the bonds, so a formally empty shell has one too.", "In our tests against measurement (in arXiv:1505.05245 and arXiv:2007.11150), r²SCAN put the d states of Zn and Cd 1.6 to 3.2 eV too high.", "Energies are from the Fermi level, and states are counted down to −12 eV, or −17 for La 5d, Zn 3d and Al 3p. A shell may have gaps between its marks, so its centre is a mean and needn't be a level. Weight in a distant band can pull a mark far out, and the centre too.", "Densities of states are of both spins, and are converged to about 5%, except beside narrow peaks and in dips. Those at the Fermi level are averaged over about 0.1 eV, so beside a steep edge they take in its tail.", "The rest of the states lies in shells that aren't named, such as most elements' outer s, or in no orbital, as between the atoms. Most metals' empty p shells aren't projected on, so their neighbours' counts and shares take in part of that weight.", "The d shell of La is wide enough to take in part of the neighbours' states, so its weight in the filled states and at the Fermi level can be too high.", "The f shell of La is empty in the free atom, so its count is mixed in from other states, and its weight in the filled states and at the Fermi level depends much on the projection."], "values": {"filled_shells": {"La 5d": {"electrons_per_atom": 2.6, "centre_eV": -2.23, "lower_mark_eV": -5.9, "upper_mark_eV": -0.2}, "La 4f": {"electrons_per_atom": 0.2, "centre_eV": -1.71, "lower_mark_eV": -4.6, "upper_mark_eV": -0.2}, "Cu 3d": {"electrons_per_atom": 9.7, "centre_eV": -3.23, "lower_mark_eV": -3.9, "upper_mark_eV": -2.7}, "Zn 3d": {"electrons_per_atom": 10.0, "centre_eV": -7.37, "lower_mark_eV": -7.5, "upper_mark_eV": -7.2}, "Al 3p": {"electrons_per_atom": 2.7, "centre_eV": -2.39, "lower_mark_eV": -5.9, "upper_mark_eV": -0.3}}, "states_at_the_fermi_level_per_eV_per_atom": 0.62, "mean_states_per_eV_per_atom_in_ranges_from_the_fermi_level": {"−1.5 to 0 eV": 0.47, "−0.3 to 0 eV": 0.58, "0 to 0.3 eV": 0.71, "0 to 1.5 eV": 0.51}, "shares_at_the_fermi_level_percent": {"La 5d": 45, "Al 3p": 10, "Cu 3d": 6, "La 4f": 3, "Zn 3d": 1, "the rest": 35}, "states_at_the_fermi_level_per_eV_per_atom_of_its_element": {"La 5d": 1.39, "La 4f": 0.091, "Cu 3d": 0.1, "Zn 3d": 0.011, "Al 3p": 0.6}}, "structure": {"cell": {"a": 4.367, "c": 9.57}, "sites": [["La", "2g", 0, 0.5, 0.2416], ["Cu", "1a", 0, 0, 0], ["Cu", "1b", 0.5, 0.5, 0], ["Cu", "2g", 0, 0.5, 0.627], ["Zn", "1c", 0.5, 0.5, 0.5], ["Zn", "2g", 0, 0.5, 0.8819], ["Al", "1d", 0, 0, 0.5]], "relaxed_in": "r²SCAN", "starting_structure": "a calculated one from the Alexandria database"}, "ground_state": {"method": "r²SCAN", "program": "our DFT code", "energy_above_hull_meV_per_atom": 53, "magnetic_order": "none"}, "notes_on_the_results": {"notes": ["Within 1.5 eV of the Fermi level the density of states, per eV and atom and averaged over about 0.1 eV, is highest (0.74) at +0.20 eV. It stays above half of that from −1.08 to +1.28 eV. Within 1.5 eV of the Fermi level it is lowest (0.33) at the upper end of that range."]}, "run_times": {"this_property": ["Our DFT code, r²SCAN single point with density of states (10 atoms, 256 k-points, 1,575-point k-mesh for the density of states): 32 s on 16 vCPUs (AMD EPYC)."]}}